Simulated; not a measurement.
{"title": "NH₃ forming from NH₂ and a neighbouring NH, on bare ZrN(100) (after 3 HF)", "sort": "an anion's removal by a neighbour's proton", "process": "chemical etching, by neutral molecules or atoms in a vacuum, with no ions, light or solvent", "equation": "*NH₂ + *NH → *N + NH₃(g)", "notation": "A star marks an atom that is bound to the rest of the solid, a dot a dangling bond, and (g) one molecule or atom in the gas.", "surface": "bare ZrN(100). The surface had already been through *Zr + *N + HF(g) → *Zr–F + *N–H. Then came *Zr + *NH + HF(g) → *Zr–F + *NH–H. Then came *Zr + *N + HF(g) → *Zr–F + *N–H. Each earlier step gave the lowest such product that a search found, whatever its barrier. Their halogens were then tried in other places nearby, which gave no form over 0.1 eV lower.", "series": [{"series": "An anion takes a neighbour's proton and leaves (the earlier steps: 3 × HF)", "what_changes": "the surface and its site", "here": "bare ZrN(100); NH₂"}], "method": {"slab": "The slab was cut from the bulk crystal, with 4 atomic layers. The lowest 2 are held at the bulk's places. For this record DFT relaxed all but the 52 held atoms of the slab's 110 (Zr₅₂N₅₂H₃F₃), in a periodic cell of 11.67 by 11.67 Å at 90° (1.36 nm²) that is 22.5 Å high.", "dft": "Plane-wave PAW DFT, with a cutoff of 570 eV (around which the plane waves fade out), a 3×3 mesh of k-points centred on Γ, Gaussian smearing of 0.2 eV and a dipole correction. Each gas is one molecule in a box, at the same cutoff. Structures were converged on r²SCAN+rVV10's own forces, to 0.03 eV/Å unless a doubt says otherwise, by our optimiser, in which a learned potential only chooses the next point. Each energy is then a single point with a search for lower electronic states, magnetic ones included. The values in rev-vdW-DF2 and RPBE are such single points on r²SCAN+rVV10's structures, and not those methods' own minima or saddles. RPBE has no dispersion term, so can put a state that dispersion binds, as it does a large adsorbed molecule, far too high.", "search": "Paths were searched with the potential PET-MAD (PET-MAD-S 1.6, learned from r²SCAN without spin), with D3(BJ) added. From 1 choice of reacting atoms it relaxed 101 poses with the bonds half made, tried to climb from 7 of them to saddles, and drove the bonds from 10 other starts, and found 16 paths, repeats included. 5 of the lowest paths were then tried in DFT. The record gives the lowest, preferring those without side reactions. Each saddle has a negative curvature in DFT, and was followed down on both sides. A lower path, or another reaction altogether, may exist. Beside those counts, a second search from 26 new starts, with another learned potential, offered DFT one further path. The lowest product was also sought by a second search, from new starts.", "zero_point_terms": "They are harmonic, from the vibrations of 16 atoms at and around the reacting bonds, with all the others held.", "warnings": "The optimiser's points go through the program's interface for dynamics, which can warn of a trajectory's energy whenever the search jumps to an unrelated structure. A real change of electronic state at a given structure shows against its single point, and is then listed as a doubt."}, "known_errors": ["This sort of step hasn't been checked against measurements. Where 17 saddles from the same search were set against experiments, mostly for small molecules on silicon and metals, r²SCAN+rVV10's energy from the gas was off by 0.38 eV on average (70% of their mean size), and too low in 16. In a related check of 14 measured bonds of H, O, Cl and I atoms to metals, r²SCAN+rVV10 overbound by a mean 12% (28% in the four with a halogen), where RPBE erred by 5%.", "In a random 44 steps with a whole barrier, a harder search from another seed moved that by a mean 0.04 eV (3%), and lowered no highest saddle by over 0.05 eV, but in two it found only a barrier 0.3 or 0.5 eV (5 or 48%) higher. Of eight with a partial or stray path, it lowered one by 1.05 eV (75% of those barriers' mean). Of 11 with no barrier, it gave a saddle in one. ", "Energies are electronic ones, extrapolated to no smearing, with no zero-point, thermal or entropy terms and no spin–orbit coupling. They hold for this slab and coverage, and the slab's size wasn't varied for this case.", "A surface that earlier steps prepared may not be in its lowest form. "], "doubts": ["Some of these results are doubtful; see the notes after them."], "reacting_bonds": {"mechanism_searched": "A proton moves from NH to NH₂, which leaves as NH₃.", "site_and_mechanism": "directly", "bonds_to_form": ["N92–H110"], "bonds_to_break": ["N93–H110"], "bonds_free_to_break_or_stay": ["N92–Zr80", "N92–Zr84"]}, "outcome": "One saddle was found on the path. The step's largest rise is from the path's end to the products apart.", "values": [{"quantity": "barrier, for a later part of the step", "definition": "The energy of the saddle less that of the surface before the step. The path itself starts 0.22 eV above the latter, and no barrier between those two was calculated.", "eV": {"r²SCAN+rVV10": 0.64, "rev-vdW-DF2": 0.61, "RPBE": 0.64}, "agreement": "The slab's 2 methods with dispersion span 0.03 eV, or 5% of r²SCAN+rVV10's value.", "zero_point_term_to_add_eV": {"r²SCAN+rVV10": -0.13}}, {"quantity": "reverse barrier, for a part of the step", "definition": "The energy of the saddle less that of the path's end.", "eV": {"r²SCAN+rVV10": 1.24, "rev-vdW-DF2": 1.26, "RPBE": 1.37}, "agreement": "The slab's 2 methods with dispersion span 0.02 eV, or 2% of r²SCAN+rVV10's value.", "zero_point_term_to_add_eV": {"r²SCAN+rVV10": -0.17}}, {"quantity": "largest rise", "definition": "Each method's own largest rise from one state to a later one, between the reactants and the products, among the states that it calculated. In r²SCAN+rVV10 it's from the path's end to the products apart. In r²SCAN+rVV10 its surface after the step lies 0.20 eV above the lowest product found, so a better way to the gas may need up to that much less.", "eV": {"r²SCAN+rVV10": 1.6, "rev-vdW-DF2": 1.49, "RPBE": 0.95}, "agreement": "The slab's 2 methods with dispersion span 0.11 eV, or 7% of r²SCAN+rVV10's value.", "zero_point_term_to_add_eV": {"r²SCAN+rVV10": -0.1}}, {"quantity": "reaction energy", "definition": "The energy of the products apart less that of the surface before the step. It's negative where the step releases energy. The surface after was relaxed from this path's end, and may not be in its lowest form.", "eV": {"r²SCAN+rVV10": 1.01, "rev-vdW-DF2": 0.84, "RPBE": 0.22}, "agreement": "The slab's 2 methods with dispersion agree on the sign, and span 0.17 eV, or 17% of r²SCAN+rVV10's value. RPBE, without dispersion, has the same sign as r²SCAN+rVV10.", "zero_point_term_to_add_eV": {"r²SCAN+rVV10": -0.06}}, {"quantity": "reaction energy to the lowest product found", "definition": "The same equation's energy, to the lowest product of a separate search over sites and conformers, which a learned potential proposed and DFT relaxed. No path to that product was calculated. This case's series take this value. Its route or site: directly. In it Zr80 is bonded to F105, N94, N67, N93 and N102; Zr84 is bonded to F109, N97, N71, N93 and N96; N93 is bonded to Zr80, Zr85, Zr86, Zr84 and Zr59. The lowest product also has Zr79–F105, Zr80–F105, Zr81–F107, Zr83–F109 and Zr84–F109 formed, and Zr79–F107, Zr83–F105 and Zr85–F109 parted, which its energy includes.", "eV": {"r²SCAN+rVV10": 0.81, "rev-vdW-DF2": 0.69, "RPBE": 0.24}, "agreement": "The slab's 2 methods with dispersion agree on the sign, and span 0.12 eV, or 15% of r²SCAN+rVV10's value. RPBE, without dispersion, has the same sign as r²SCAN+rVV10."}, {"quantity": "reaction energy before anything leaves", "definition": "The energy of the path's end less that of the surface before the step.", "eV": {"r²SCAN+rVV10": -0.59, "rev-vdW-DF2": -0.65, "RPBE": -0.73}, "agreement": "The slab's 2 methods with dispersion agree on the sign, and span 0.06 eV, or 10% of r²SCAN+rVV10's value. RPBE, without dispersion, has the same sign as r²SCAN+rVV10.", "zero_point_term_to_add_eV": {"r²SCAN+rVV10": 0.04}}, {"quantity": "desorption energy of what leaves", "definition": "The energy of the products apart less that of the path's end. It includes the surface's relaxation afterwards, and no barrier to it was searched for. In r²SCAN+rVV10 its surface after the step lies 0.20 eV above the lowest product found, so a better way to the gas may need up to that much less.", "eV": {"r²SCAN+rVV10": 1.6, "rev-vdW-DF2": 1.49, "RPBE": 0.95}, "agreement": "The slab's 2 methods with dispersion agree on the sign, and span 0.11 eV, or 7% of r²SCAN+rVV10's value. RPBE, without dispersion, has the same sign as r²SCAN+rVV10.", "zero_point_term_to_add_eV": {"r²SCAN+rVV10": -0.1}}], "notes": ["rev-vdW-DF2's values are less sure, since the program warned of the surface before the step, the saddle, the path's end and the surface after the step (density in vacuum).", "RPBE's values are less sure, since the program warned of the surface before the step, the saddle, the path's end and the surface after the step (density in vacuum)."], "states": {"about": "All of these are r²SCAN+rVV10's, unless a key names another method. An atom's number is its place in the cell, and a bonded neighbour is any atom within about 1.3 times the sum of the covalent radii, which at a saddle can be a mere contact. Energies count from the surface before the step, with any arriving gas far away. An imaginary wavenumber is from DFT's curvature along a direction that the optimiser's model gave, so its size is a lower limit. Stiff vibrations are the harmonic ones above 1300 cm⁻¹, of the atoms around the reacting bonds alone. Where a molecule has no bound empty level, its LUMO is a state of its box. A d band's centre is taken from 10 eV below the Fermi level to 5 eV above. The dipole is the whole cell's, and is positive where its positive end is on top.", "in_order": [{"state": "the surface before the step", "is": "a minimum", "energy_eV": 0.0, "lengths_Å": {"N92–H110": 2.21, "N93–H110": 1.02, "N92–Zr80": 2.32, "N92–Zr84": 2.32}, "stiff_vibrations_per_cm": [1582, 3374, 3382, 3463], "bonded_neighbours_Å": {"Zr80": "N102 2.23, N94 2.23, N67 2.25, N92 2.32, N93 2.42", "Zr84": "N96 2.20, N97 2.24, N71 2.25, N92 2.32, N93 2.46", "N92": "H106 1.02, H108 1.02, Zr80 2.32, Zr84 2.32", "N93": "H110 1.02, Zr59 2.29, Zr86 2.30, Zr85 2.35, Zr80 2.42, Zr84 2.46", "H110": "N93 1.02"}, "bader_charges_e": {"Zr80": 1.93, "Zr84": 1.91, "N92": -1.41, "N93": -1.75, "H110": 0.38}, "work_function_eV": 3.38, "d_band_centres_from_the_fermi_level_eV": {"Zr80": 0.91, "Zr84": 0.94}, "dipole_e_Å": -0.51}, {"state": "the path's start", "is": "a minimum", "energy_eV": 0.22, "lengths_Å": {"N92–H110": 2.07, "N93–H110": 1.02, "N92–Zr80": 2.37, "N92–Zr84": 2.25}, "other_bonds_since_the_reactants": "Zr80–F107 formed"}, {"state": "the saddle", "is": "a saddle", "energy_eV": 0.64, "lengths_Å": {"N92–H110": 1.43, "N93–H110": 1.22, "N92–Zr80": 3.28, "N92–Zr84": 2.21}, "angles_deg": {"N93–H110–N92": 156, "Zr80–N92–H110": 45, "Zr84–N92–H110": 73}, "imaginary_wavenumber_per_cm": 1107, "stiff_vibrations_per_cm": [1346, 1388, 1531, 3478, 3574], "bonded_neighbours_Å": {"Zr80": "F107 2.22, N67 2.23, N94 2.24, N102 2.25, N93 2.41", "Zr84": "N97 2.16, N96 2.18, N92 2.21, N71 2.29, N93 2.49, H110 2.24", "N92": "H106 1.01, H108 1.01, Zr84 2.21", "N93": "H110 1.22, Zr86 2.27, Zr59 2.31, Zr85 2.34, Zr80 2.41, Zr84 2.49", "H110": "N93 1.22, Zr84 2.24"}, "bader_charges_e": {"Zr80": 1.91, "Zr84": 1.96, "N92": -1.36, "N93": -1.86, "H110": 0.45}, "work_function_eV": 3.19, "dipole_e_Å": -0.37, "other_bonds_since_the_reactants": "Zr80–F107 formed"}, {"state": "the path's end", "is": "a minimum", "energy_eV": -0.59, "lengths_Å": {"N92–H110": 1.01, "N93–H110": 2.94, "N92–Zr80": 3.87, "N92–Zr84": 2.38}, "stiff_vibrations_per_cm": [1616, 1642, 3383, 3527, 3572], "bonded_neighbours_Å": {"Zr80": "F107 2.19, N67 2.22, N94 2.24, N93 2.31, N102 2.32", "Zr84": "N97 2.17, N71 2.26, N96 2.28, N93 2.31, N92 2.38", "N92": "H108 1.01, H110 1.01, H106 1.02, Zr84 2.38", "N93": "Zr86 2.28, Zr59 2.30, Zr80 2.31, Zr85 2.31, Zr84 2.31", "H110": "N92 1.01"}, "bader_charges_e": {"Zr80": 1.92, "Zr84": 1.89, "N92": -1.19, "N93": -1.9, "H110": 0.4}, "work_function_eV": 2.81, "dipole_e_Å": -0.08, "other_bonds_since_the_reactants": "Zr80–F107 formed"}, {"state": "the surface after the step", "is": "a minimum", "bonded_neighbours_Å": {"Zr80": "F107 2.18, N67 2.23, N94 2.25, N93 2.30, N102 2.33", "Zr84": "N71 2.17, N97 2.18, N96 2.28, N93 2.30", "N93": "Zr86 2.29, Zr84 2.30, Zr80 2.30, Zr85 2.31, Zr59 2.32"}, "bader_charges_e": {"Zr80": 1.93, "Zr84": 1.77, "N93": -1.9}, "work_function_eV": 3.3, "dipole_e_Å": -0.45, "other_bonds_since_the_reactants": "Zr80–F107 formed"}, {"state": "the leaving gas", "is": "a molecule of NH₃", "lengths_Å": {"N92–H110": 1.01}, "stiff_vibrations_per_cm": [1669, 1669, 3475, 3591, 3592], "bonded_neighbours_Å": {"N92": "H106 1.01, H108 1.01, H110 1.01", "H110": "N92 1.01"}, "bader_charges_e": {"N92": -1.05, "H110": 0.35}, "homo_lumo_gap_eV": {"r²SCAN+rVV10": 6.23}}]}, "structures": {"about": "Positions in Å of the reacting groups and the atoms that hold them, with the vacuum along +z. The minima and saddles are r²SCAN+rVV10's. The slab is periodic in its plane, so two bonded atoms may be printed a cell apart.", "the path's start": "Zr59 2.23 0.42 10.56; N67 0.01 0.00 10.70; N71 2.70 -1.80 10.64; Zr80 -0.07 -0.16 13.07; Zr84 2.79 -1.86 12.89; Zr85 4.60 0.96 12.96; Zr86 1.77 2.81 12.75; N92 1.45 -1.18 14.56; N93 2.27 0.57 12.80; N94 -0.44 2.19 12.90; N96 3.16 -4.02 12.89; N97 4.94 -1.35 12.84; N102 -2.31 -0.37 12.79; H106 0.99 -1.92 15.09; F107 -1.01 -1.79 14.48; H108 1.97 -0.63 15.24; H110 2.36 0.53 13.82", "the saddle": "Zr59 2.24 0.42 10.59; N67 0.01 0.01 10.65; N71 2.71 -1.81 10.64; Zr80 -0.13 0.01 12.88; Zr84 2.86 -1.89 12.92; Zr85 4.52 0.94 13.02; Zr86 1.78 2.74 12.77; N92 2.19 -1.16 14.89; N93 2.23 0.51 12.90; N94 -0.46 2.22 12.90; N96 3.18 -4.05 12.88; N97 4.95 -1.36 12.84; N102 -2.34 -0.38 12.82; H106 1.40 -1.61 15.34; F107 -0.61 -1.61 14.32; H108 2.83 -0.81 15.59; H110 2.10 -0.06 13.97", "the path's end": "Zr59 2.25 0.42 10.59; N67 0.01 0.01 10.63; N71 2.70 -1.80 10.60; Zr80 -0.06 0.02 12.86; Zr84 2.83 -1.79 12.86; Zr85 4.47 0.92 13.04; Zr86 1.79 2.68 12.77; N92 2.44 -1.79 15.20; N93 2.21 0.44 12.89; N94 -0.45 2.22 12.90; N96 3.17 -4.05 12.89; N97 4.95 -1.35 12.86; N102 -2.34 -0.39 12.83; H106 1.65 -2.41 15.40; F107 -0.49 -1.55 14.32; H108 3.23 -2.11 15.74; H110 2.23 -0.85 15.53"}, "notes_on_the_results": {"doubts": ["The program warned of the electronic state or energy of the lowest product (density in vacuum).", "The program warned of the lowest product in rev-vdW-DF2 (density in vacuum).", "The program warned of the lowest product in RPBE (density in vacuum).", "By the path's start F107 has already moved by over 1 Å, with Zr80–F107 formed. No saddle was located for that, and one may lie higher.", "The program warned of the electronic state or energy of the surface before the step (density in vacuum).", "The program warned of the electronic state or energy of the path's start (density in vacuum).", "The program warned of the electronic state or energy of the saddle (density in vacuum).", "The program warned of the electronic state or energy of the path's end (density in vacuum).", "The program warned of the electronic state or energy of the surface after the step (density in vacuum)."]}, "run_times": ["search for the lowest product with the learned potential PET-MAD and D3(BJ), 4 runs (106 to 110 atoms): 121 to 537 s each on 16 vCPUs (AMD EPYC, Intel Xeon).", "r²SCAN+rVV10 relaxation, with the learned potential PET-MAD choosing the steps, 12 runs (104 to 110 atoms): 182 to 825 s each on 16 vCPUs (AMD EPYC, Intel Xeon, Intel Xeon 6975P-C).", "r²SCAN+rVV10 single point, with a search for lower electronic states, 15 runs (104 to 110 atoms): 767 to 2,192 s each on 16 vCPUs (AMD EPYC, AMD EPYC 9755, Intel Xeon, Intel Xeon 6975P-C).", "r²SCAN+rVV10 relaxation of a molecule in the DFT code, with the learned potential PET-MAD choosing the steps, 3 runs (2 to 4 atoms): 11 to 22 s each on 8 vCPUs (AMD EPYC).", "r²SCAN+rVV10 single point of a molecule in the DFT code, with a search for lower electronic states, 3 runs (2 to 4 atoms): 17 to 26 s each on 8 vCPUs (AMD EPYC, AMD EPYC 9755).", "relaxations with the learned potential PET-MAD and D3(BJ), 3 runs (106 to 110 atoms): 146 to 370 s each on 8 vCPUs (AMD EPYC, Intel Xeon).", "search for the step's paths with the learned potential PET-MAD and D3(BJ) (110 atoms): 468 s on 16 vCPUs (Intel Xeon).", "starts for a second search with the learned potential PET-MAD and D3(BJ) (110 atoms): 166 s on 8 vCPUs (Intel Xeon).", "searches for saddles and their ends with a learned potential, and not DFT (110 atoms): 14 s on one shared H100.", "single points on a second search's paths with the learned potential PET-MAD and D3(BJ) (110 atoms): 44 s on 4 vCPUs (AMD EPYC).", "r²SCAN+rVV10 search for saddles and their ends in the DFT code, with the learned potential PET-MAD choosing the steps (110 atoms): 8,894 s on 16 vCPUs (Intel Xeon).", "first guesses at the step's saddles with the learned potential PET-MAD and D3(BJ) (110 atoms): 228 s on 16 vCPUs (AMD EPYC).", "relaxations with a learned potential, and not DFT (106 atoms): 6 s on one shared H100.", "checks of the proposed structures with the learned potential PET-MAD and D3(BJ) (110 atoms): 35 s on 8 vCPUs (AMD EPYC).", "rev-vdW-DF2 single point, with a search for lower electronic states, 2 runs (106 to 110 atoms): 526 to 1,240 s each on 16 vCPUs (AMD EPYC, Intel Xeon).", "RPBE single point, with a search for lower electronic states, 2 runs (106 to 110 atoms): 385 to 499 s each on 16 vCPUs (AMD EPYC).", "rev-vdW-DF2 single point of a molecule in the DFT code, with a search for lower electronic states (4 atoms): 10 s on 8 vCPUs (AMD EPYC).", "RPBE single point of a molecule in the DFT code, with a search for lower electronic states (4 atoms): 7 s on 8 vCPUs (AMD EPYC).", "rev-vdW-DF2 single points on 3 structures in the DFT code, with a search for lower electronic states (110 atoms): 2,474 s on 16 vCPUs (Intel Xeon).", "RPBE single points on 3 structures in the DFT code, with a search for lower electronic states (110 atoms): 1,050 s on 16 vCPUs (AMD EPYC).", "r²SCAN+rVV10 force constants by finite differences in the DFT code, 4 runs (106 to 110 atoms): 3,743 to 6,644 s each on 16 vCPUs (AMD EPYC, Intel Xeon).", "r²SCAN+rVV10 force constants by finite differences in the DFT code (4 atoms): 42 s on 8 vCPUs (AMD EPYC)."]}